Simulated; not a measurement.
{"formula": "Zr5Si", "space_group": "Cmmm", "property": "electric field gradients and quadrupole couplings", "method": {"name": "r²SCAN", "program": "dft", "known_error": "In our tests on 74 crystals, 83 quadrupole couplings of various elements lay typically 10% from the measured ones, and within 25% four times in five, though small ones can be far off."}, "notes": ["The gradients are for atoms at rest. Vzz is the tensor's principal value of largest size. A coupling is the size of eQVzz/h, for the isotope's tabulated quadrupole moment Q (Stone, IAEA, INDC(NDS)-0833, 2021). A site's number counts its element's sites in the structure's order."], "caution": "Some of these results are doubtful; see the notes after them.", "values": {"sites": {"Zr1": {"Vzz_1e21_V_per_m2": -3.43, "asymmetry": 0.1, "Vzz_axis": "along b", "isotope": "91Zr", "quadrupole_coupling_size_MHz": 14.6, "highest_NQR_line_MHz": 4.37}, "Zr2": {"Vzz_1e21_V_per_m2": -4.52, "asymmetry": 0.82, "Vzz_axis": "along b", "isotope": "91Zr", "quadrupole_coupling_size_MHz": 19.3, "highest_NQR_line_MHz": 5.24}, "Zr3": {"Vzz_1e21_V_per_m2": -6.22, "asymmetry": 0.41, "Vzz_axis": "along b", "isotope": "91Zr", "quadrupole_coupling_size_MHz": 26.5, "highest_NQR_line_MHz": 7.71}, "Si": {"Vzz_1e21_V_per_m2": -0.32, "asymmetry": 0.45}}}, "structure": {"cell": {"a": 4.255, "b": 14.072, "c": 4.229}, "sites": [["Zr", "2a", 0, 0, 0], ["Zr", "4i", 0, 0.3498, 0], ["Zr", "4j", 0, 0.1536, 0.5], ["Si", "2c", 0.5, 0, 0.5]], "relaxed_in": "r²SCAN", "starting_structure": "a calculated one from the Alexandria database"}, "ground_state": {"method": "r²SCAN", "program": "dft", "energy_above_hull_meV_per_atom": 198, "magnetic_order": "none", "kind_of_order_is_decided_in_this_method": false}, "notes_on_the_results": {"notes": ["At Si, a coarser mesh of k-points may change the gradient by up to a quarter, or by 0.04 × 10²¹ V/m² where it is small.", "Where the asymmetry is near 1, Vzz's sign and axis say little.", "The remaining notes are on the crystal's structure and ground state.", "The magnetic order is undecided, since the lowest states are too close to rank with confidence."]}, "run_times": {"this_property": ["r²SCAN single point with electric field gradients (6 atoms, 3,234 k-points): 13 s on 16 vCPUs (AMD EPYC).", "r²SCAN single point with electric field gradients (6 atoms, 1,500 k-points): 26 s on 4 vCPUs (AMD EPYC).", "Together these used 5.2 vCPU-minutes."]}}